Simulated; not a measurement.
{"formula": "MgIn5", "space_group": "P-6m2", "property": "optical response and colour of a metal", "method": {"name": "r²SCAN", "program": "dft", "known_error": "In our tests on 21 metals, its reflectance near 633 nm missed the measured one by 4 percentage points in the median, but by 19 to 28 in copper, TiN and AuAl₂, and in an earlier test by 38 in VN."}, "notes": ["The spectrum is that of independent particles, without local fields or spin–orbit coupling. The free electrons' damping isn't calculated, but taken as 0.1 eV. The transitions between bands are smeared by 0.1 eV, and their lifetimes, which would smooth peaks and dips, are left out.", "A reflectance is a flat surface's at normal incidence, and the colour is that of its mirror reflection in daylight. They and ε are means over polarisations. The film is free-standing and has that mean ε, and the sunlight is AM1.5G. The sphere is far smaller than the wavelength, and a value for a range is a mean over photon energy.", "The lowest plasmon is taken as the first energy at which ε₁ rises through zero with an ε₂ under 2, or under 5 if that zero is sharp. The strongest peak of energy loss can lie far higher. Over 8 eV ε₁ often grazes zero, so the plasmon can be many eV wide, and another zero could have counted. Its energy hasn't been tested against measurement."], "caution": "The crystal's structure or ground state is in some doubt; see the notes after the results.", "values": {"unscreened_plasma_energy_of_free_electrons_eV": 8.41, "least_unscreened_plasma_energy_over_polarisations_eV": 8.03, "polarisation_of_plasmon_and_onset": "none, as they are those of the mean ε", "lowest_plasmon_eV": 11.1, "interband_onset_eV": null, "reflectance_percent": {"450 nm": 93, "550 nm": 93, "633 nm": 92, "650 nm": 92}, "permittivity_at_633_nm": {"ε1": -43, "ε2": 13}, "interband_ε2": {"0.5 eV": 293, "0.75 eV": 105, "1 eV": 63, "1.25 eV": 45, "1.5 eV": 28, "2 eV": 11, "3 eV": 2.9, "5 eV": 0.82}, "plasmonic_quality_−ε1/ε2_at_633_nm": 3.3, "colour_CIELAB": {"L*": 97, "a*": 0, "b*": 0, "C*": 0}, "sunlight_absorbed_by_an_opaque_piece_percent": 8, "daylight_through_a_10_nm_film_percent": 15, "width_of_hyperbolic_range_eV": 0.0, "absorption_of_a_small_sphere_in_water_um2_per_um3": {"400 to 700 nm": 2.8, "700 to 1350 nm": 0.79}, "mean_interband_ε2_from_800_to_2500_nm": 87}, "structure": {"cell": {"a": 3.341, "c": 15.8}, "sites": [["Mg", "1a", 0, 0, 0], ["In", "1d", "1/3", "2/3", 0.5], ["In", "2g", 0, 0, 0.3244], ["In", "2h", "1/3", "2/3", 0.1554]], "relaxed_in": "r²SCAN", "starting_structure": "a calculated one from the Materials Project"}, "ground_state": {"method": "r²SCAN", "program": "dft", "energy_above_hull_meV_per_atom": 54, "magnetic_order": "none"}, "notes_on_the_results": {"notes": ["The free electrons' plasma energy is 8.41 eV (8.6 across c and 8.0 along c). With the transitions between bands, the lowest plasmon lies at 11.10 eV, where the mean ε₁ rises through zero and ε₂, with the free electrons' part, is 0.07.", "The mean ε₂ of the transitions between bands is already over 1 at 0.3 eV, the lowest energy that is looked at, so no onset is given. But it falls under 1 higher up. Counting only energies below 5 eV, it stays there longest from 4.51 eV, and that stretch lasts up to 18 eV, as far as is looked. A clear window, in which it stays under 1 just above the plasmon, is looked for only where the plasmon lies under 5 eV.", "The absorption of a small sphere of it in water has no strong, clear peak between 0.5 and 5 eV, but rises to 96 μm² per μm³ by 5 eV. The sphere's plasmon needs ε₁ near −3.5 and a small ε₂.", "The remaining notes are on the crystal's structure and ground state.", "Another structure of this formula, one from Alexandria in space group Cmmm, lies 25 meV per atom below the crystal."]}, "run_times": {"this_property": ["r²SCAN single point with independent-particle optics (6 atoms, 507 k-points, 84 bands, k·p interpolation between the k-points): 1.9 min on 4 vCPUs (Intel Xeon)."]}}